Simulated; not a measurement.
{"formula": "Co2SeS3", "space_group": "P-3m1", "property": "orbital make-up of the electronic states", "method": {"name": "r²SCAN+rVV10, with Löwdin's projections of the states", "program": "our DFT code", "known_error": "In our tests on 61 crystals, our DFT code and VASP agreed within 0.05 eV on a centre and 1 point on a share nine times in ten, but another choice of orbitals often changes a share by 10 to 60% of itself, and typically moves a centre by 0.1 eV, or by 0.3 for an early metal's d and 0.7 for a metal's p."}, "notes": ["Our DFT code projects the states on free atoms' orbitals, made orthogonal by Löwdin's method, and our own script averages over energy, so counts and shares are approximate.", "A shell's centre is the mean energy of the middle 80% of its filled states, over all its element's atoms, and its marks are the means around their 10% and 90% points. Its count includes its share of the bonds, so a formally empty shell has one too.", "Energies are from the Fermi level, and states are counted down to −12 eV, or −17 for Se 4p and S 3p. A shell may have gaps between its marks, so its centre is a mean and needn't be a level. Weight in a distant band can pull a mark far out, and the centre too.", "Densities of states are of both spins, and are converged to about 5%, except beside narrow peaks and in dips. Those at the Fermi level are averaged over about 0.1 eV, so beside a steep edge they take in its tail.", "The rest of the states lies in shells that aren't named, such as most elements' outer s, or in no orbital, as between the atoms. Most metals' empty p shells aren't projected on, so their neighbours' counts and shares take in part of that weight.", "These states are calculated without spin–orbit coupling, which would split Se 4p."], "caution": "The crystal's structure or ground state is in some doubt; see the notes after the results.", "values": {"filled_shells": {"Co 3d": {"electrons_per_atom": 7.7, "centre_eV": -1.85, "lower_mark_eV": -4.3, "upper_mark_eV": -0.5}, "Se 4p": {"electrons_per_atom": 4.2, "centre_eV": -3.5, "lower_mark_eV": -6.1, "upper_mark_eV": -0.7}, "S 3p": {"electrons_per_atom": 4.4, "centre_eV": -3.65, "lower_mark_eV": -6.0, "upper_mark_eV": -0.8}}, "states_at_the_fermi_level_per_eV_per_atom": 0.72, "mean_states_per_eV_per_atom_in_ranges_from_the_fermi_level": {"−1.5 to 0 eV": 1.29, "−0.3 to 0 eV": 0.67, "0 to 0.3 eV": 0.55, "0 to 1.5 eV": 0.27}, "shares_at_the_fermi_level_percent": {"S 3p": 39, "Co 3d": 36, "Se 4p": 22, "the rest": 3}, "states_at_the_fermi_level_per_eV_per_atom_of_its_element": {"Co 3d": 0.78, "Se 4p": 0.94, "S 3p": 0.55}}, "structure": {"cell": {"a": 6.645, "c": 4.902}, "sites": [["Co", "1a", 0, 0, 0], ["Co", "3e", 0.5, 0, 0], ["Se", "2d", "1/3", "2/3", 0.276], ["S", "6i", 0.1676, 0.8324, 0.7671]], "relaxed_in": "r²SCAN+rVV10", "starting_structure": "a calculated one from the Alexandria database"}, "ground_state": {"method": "r²SCAN+rVV10", "program": "our DFT code", "energy_above_hull_meV_per_atom": 116, "magnetic_order": "none"}, "notes_on_the_results": {"notes": ["Within 1.5 eV of the Fermi level the density of states, per eV and atom and averaged over about 0.1 eV, is highest (2.30) at −1.10 eV. It stays above half of that from −1.33 to −0.48 eV. Within 1.5 eV of the Fermi level it is lowest (0.069) at +1.15 eV.", "The remaining notes are on the crystal's structure and ground state.", "The crystal's relaxation moved far from the starting structure.", "The crystal's relaxation began in space group C2/m with 12 atoms in the primitive cell, and ended within 0.03 Å of the higher symmetry of space group P-3m1."]}, "run_times": {"this_property": ["Our DFT code, r²SCAN+rVV10 single point with density of states (12 atoms, 252 k-points, 2,016-point k-mesh for the density of states): 39 s on 16 vCPUs (AMD EPYC)."]}}